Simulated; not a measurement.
{"formula": "ErAu3", "space_group": "Pmmn", "property": "electron–phonon coupling and superconductivity", "method": {"name": "Harmonic phonons and their coupling to the electrons by linear response in r²SCAN, without spin–orbit coupling, and then the isotropic Eliashberg equations, with an assumed μ* of 0.13, the conventional value (arXiv:cond-mat/9604124), which we take at the phonons' root mean square energy", "program": "our DFT code", "known_error": "In our tests on 39 superconductors it gave 0.3 to 5.5 times the measured transition temperature, and typically 1.3 times, on 20 its λ was typically 1.5 times the value inferred from experiment, and a few metals that hardly superconduct, or don't, got transitions of up to 12 K, but no crystal in those tests has 4f moments."}, "notes": ["The mesh of phonons stands for a supercell 12 Å wide. The electrons' smearing of 0.4 eV, with which the phonons were calculated, can hide a weak charge-density wave. For the sums over the Fermi surface, the phonons and their coupling were interpolated onto a much denser mesh.", "The 4f moments of Er, which would break the pairs and could remove any transition, are left out. Spin–orbit coupling is left out, which may matter with Au.", "A transition temperature of zero means that none was found down to 0.1 K.", "The remaining notes are on the crystal's structure and ground state.", "Er is calculated as trivalent, with its 4f electrons held in the core, so their moment and levels are left out. Its PAW file is pslibrary's, regenerated with an added f projector that was set by agreement with VASP.", "The ground state's values with spin–orbit coupling are our DFT code's without it, plus the changes that VASP finds in r²SCAN, since our DFT code can't add it with our PAW files that hold 4f electrons in the core."], "caution": "Some of these results are doubtful; see the notes after them.", "values": {"electron_phonon_coupling_lambda": 0.33, "lambda_by_the_element_that_moves": {"Er": 0.07, "Au": 0.26}, "three_lowest_branches_share_of_lambda_percent": 26, "most_strongly_coupled_share_of_the_zone_that_gives_half_of_lambda_percent": 45, "superconducting_temperature_without_4f_moments_K": 0.0, "superconducting_temperature_at_other_mu_star_without_4f_moments_K": {"0.10": 0.1, "0.16": 0}, "superconducting_temperature_anisotropic_without_4f_moments_K": 0.0, "sommerfeld_coefficient_with_phonon_enhancement_mJ_per_K2_per_mol_of_formula_units": 4.0, "states_of_both_spins_at_fermi_level_per_eV_per_atom": 0.32, "plasma_energy_eV": 5.0, "root_mean_square_fermi_speed_1e6_m_per_s": 0.76, "coupling_weighted_logarithmic_mean_phonon_energy_meV": 8.0, "coupling_weighted_root_mean_square_phonon_energy_meV": 9.6, "lambda_times_mean_square_phonon_energy_meV2": 31, "phonon_energy_below_which_half_of_lambda_lies_meV": 8.1, "highest_phonon_energy_meV": 17}, "structure": {"origin_choice": 2, "cell": {"a": 4.98, "b": 6.097, "c": 5.09}, "sites": [["Er", "2a", 0.25, 0.25, 0.1557], ["Au", "2b", 0.25, 0.75, 0.1644], ["Au", "4e", 0.25, 0.506, 0.6614]], "relaxed_in": "r²SCAN", "starting_structure": "a calculated one from the Materials Project"}, "ground_state": {"method": "r²SCAN", "program": "our DFT code", "energy_above_hull_meV_per_atom": 0, "magnetic_order_without_4f_moments": "none"}, "notes_on_the_results": {"notes": ["With an eighth of the points on the mesh for the Fermi surface, λ comes out within 1%. The full mesh's density of states is within 3% of the converged one. The phonons' own mesh wasn't refined. At q = (0, 0.5, 0), q = (0, 0.5, 0.5), q = (0.5, 0.5, 0) and q = (0.5, 0.5, 0.5) in the reciprocal axes of the cell that is given, where a distortion would double the primitive cell, the phonons are merely interpolated, so an instability there could be missed.", "The remaining notes are on the crystal's structure and ground state.", "Learned potentials relaxed some other structures of this formula and put them higher, and DFT didn't calculate them, so one may still be lower."]}, "run_times": {"this_property": ["Our DFT code, r²SCAN single point, 2 runs (8 atoms): 9 s (72 k-points) and 26 s (588 k-points) on 4 vCPUs (AMD EPYC).", "Our DFT code, r²SCAN relaxation (8 atoms, 240 k-points, 5 steps): 9 s on 16 vCPUs (AMD EPYC).", "Our DFT code, r²SCAN DFPT electron–phonon coupling with its ground state, Boltzmann resistivity and Eliashberg equations (8 atoms, 216 k-points, 8-point q-mesh, 4,096-point fine k- and q-mesh): 36 min on 60 vCPUs (Intel Xeon).", "Together these used 36 vCPU-hours."]}}